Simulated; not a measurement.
{"formula": "Sc4Ni2RhAu", "space_group": "R-3m", "property": "optical response and colour of a metal", "method": {"name": "r²SCAN", "program": "dft", "known_error": "In our tests on 21 metals, its reflectance near 633 nm missed the measured one by 4 percentage points in the median, but by 19 to 28 in copper, TiN and AuAl₂, and in an earlier test by 38 in VN."}, "notes": ["The spectrum is that of independent particles, without local fields or spin–orbit coupling. The free electrons' damping isn't calculated, but taken as 0.1 eV. The transitions between bands are smeared by 0.1 eV, and their lifetimes, which would smooth peaks and dips, are left out.", "A reflectance is a flat surface's at normal incidence, and the colour is that of its mirror reflection in daylight. They and ε are means over polarisations. The film is free-standing and has that mean ε, and the sunlight is AM1.5G. The sphere is far smaller than the wavelength, and a value for a range is a mean over photon energy. The dip is the lowest clear local minimum from 390 to 750 nm, and its place is only rough.", "The lowest plasmon is taken as the first energy at which ε₁ rises through zero with an ε₂ under 2, or under 5 if that zero is sharp. The strongest peak of energy loss can lie far higher. Over 8 eV ε₁ often grazes zero, so the plasmon can be many eV wide, and another zero could have counted. Its energy hasn't been tested against measurement."], "structure": {"cell": {"a": 4.564, "c": 22.507}, "sites": [["Sc", "6c", 0, 0, 0.1211], ["Sc", "6c", 0, 0, 0.3723], ["Ni", "6c", 0, 0, 0.2532], ["Rh", "3a", 0, 0, 0], ["Au", "3b", 0, 0, 0.5]], "relaxed_in": "r²SCAN", "starting_structure": "a calculated one from the Alexandria database"}, "values": {"unscreened_plasma_energy_of_free_electrons_eV": 5.53, "least_unscreened_plasma_energy_over_polarisations_eV": 5.39, "polarisation_of_plasmon_and_onset": "none, as they are those of the mean ε", "lowest_plasmon_eV": 12.58, "interband_onset_eV": null, "reflectance_percent": {"450 nm": 32, "550 nm": 36, "633 nm": 47, "650 nm": 49}, "permittivity_at_633_nm": {"ε1": -2.7, "ε2": 7.8}, "dip_in_reflectance": {"wavelength_nm": 480, "reflectance_percent": 31}, "interband_ε2": {"0.5 eV": 50, "0.75 eV": 35, "1 eV": 15, "1.25 eV": 9.3, "1.5 eV": 8.3, "2 eV": 7.4, "3 eV": 8.5, "5 eV": 11}, "plasmonic_quality_−ε1/ε2_at_633_nm": 0.35, "colour_CIELAB": {"L*": 68, "a*": 7, "b*": 8, "C*": 11}, "sunlight_absorbed_by_an_opaque_piece_percent": 39, "daylight_through_a_10_nm_film_percent": 49, "width_of_hyperbolic_range_eV": 0.0, "absorption_of_a_small_sphere_in_water_um2_per_um3": {"400 to 700 nm": 23, "700 to 1350 nm": 7.7}, "mean_interband_ε2_from_800_to_2500_nm": 21}, "ground_state": {"method": "r²SCAN", "program": "dft", "energy_above_hull_meV_per_atom": 33, "magnetic_order": "none"}, "notes_on_the_results": {"notes": ["The free electrons' plasma energy is 5.53 eV (5.6 across c and 5.4 along c). The mean ε₁ first rises through zero at 2.23 eV, but with an ε₂ of 7.3 that is too damped to count as a plasmon. The lowest zero that is sharp, or has little loss, is the plasmon at 12.58 eV.", "Up to 8 eV, the mean ε₂ of the transitions between bands has a local peak of 14 at 3.6 eV. It is already over 1 at 0.3 eV, the lowest energy that is looked at, so no onset is given. A clear window, in which it stays under 1 just above the plasmon, is looked for only where the plasmon lies under 5 eV.", "Between 0.5 and 5 eV, a small sphere of it in water absorbs with its most prominent peak at 2.12 eV, where its cross-section for each volume is 28 μm² per μm³ and ε is −1.1 + 7.1i. By 5 eV that cross-section has risen further, to 46. The sphere's plasmon needs ε₁ near −3.5 and a small ε₂.", "From 3.95 eV to 4.01 eV, ε₁ is negative for one polarisation and positive for another, and that is the widest of several such stretches. But to count as hyperbolic it has to be larger in size than ε₂ in both, and no such range is 0.05 eV wide. Within that stretch it comes nearest at 4.00 eV, where ε is −0.41 + 11i across c and 0.04 + 12i along c."]}, "run_times": {"this_property": ["r²SCAN single point with independent-particle optics (8 atoms, 500 k-points, 135 bands, k·p interpolation between the k-points): 92 s on 4 vCPUs (AMD EPYC)."]}}